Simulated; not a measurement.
{"formula": "La5RuSn2", "space_group": "Pbam", "property": "plasma frequency and Fermi velocity", "method": {"name": "r²SCAN", "program": "The DFT code and BoltzTraP2 26.3.1", "known_error": "In our tests on 28 metals, its plasma frequencies missed the measured ones by 13% in the median and were mostly too high, most of all in the magnets Fe and FeSn, at 1.7 and 2.6 times the measured."}, "notes": ["BoltzTraP2 interpolated the bands from 204 irreducible k-points. The sums over the Fermi surface are at 300 K, without spin–orbit coupling. The plasma frequency is Drude's, unscreened. All electrons are taken to have one mean free path λ, which isn't calculated. Correlations that make electrons heavier are left out."], "structure": {"cell": {"a": 8.375, "b": 12.643, "c": 4.826}, "sites": [["La", "2a", 0, 0, 0], ["La", "4g", 0.1253, 0.3042, 0], ["La", "4h", 0.1921, 0.5664, 0.5], ["Ru", "2c", 0, 0.5, 0], ["Sn", "4h", 0.0845, 0.8294, 0.5]], "relaxed_in": "r²SCAN", "starting_structure": "a calculated one from the Alexandria database"}, "values": {"plasma_frequency_eV": 2.01, "rms_fermi_velocity_1e5_m_per_s": 2.37, "resistivity_times_mean_free_path_1e-16_ohm_m2": 30.8, "lowest_plasma_frequency_eV": 1.84, "highest_plasma_frequency_eV": 2.23, "resistivity_times_mean_free_path_along_best_axis_1e-16_ohm_m2": 23.4, "resistivity_times_mean_free_path_along_worst_axis_1e-16_ohm_m2": 36.7}, "ground_state": {"method": "r²SCAN", "program": "dft", "energy_above_hull_meV_per_atom": 0, "magnetic_order": "none"}, "notes_on_the_results": {"notes": ["The plasma frequency is 2.23 eV along c, 1.94 along a and 1.84 along b, with a root mean square of 2.01. On their own k-mesh, these sums have 0.88 states per eV and atom at the Fermi level.", "The resistivity times λ is 23.4 × 10⁻¹⁶ Ω m² along c, 36.3 along a and 36.7 along b, with a harmonic mean of 30.8."]}, "run_times": {"this_property": ["r²SCAN single point with band energies, 5 runs (16 atoms, 96 k-points): from 18 s (bands at 36 k-points) to 67 s (bands at 320 k-points) on 16 vCPUs (AMD EPYC), summing to 3.6 min.", "BoltzTraP2, band interpolation and Boltzmann transport, 3 runs (16 atoms, 8 bands): from 3 s (36 irreducible k-points) to 4 s (204 irreducible k-points) on 4 vCPUs (AMD EPYC), summing to 10 s.", "Together these used 59 vCPU-minutes."]}}